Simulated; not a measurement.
{"formula": "CaNi8In3", "space_group": "R3m", "property": "plasma frequency and Fermi velocity", "method": {"name": "r²SCAN", "program": "The DFT code and BoltzTraP2 26.3.1", "known_error": "In our tests on 28 metals, its plasma frequencies missed the measured ones by 13% in the median and were mostly too high, most of all in the magnets Fe and FeSn, at 1.7 and 2.6 times the measured."}, "notes": ["BoltzTraP2 interpolated the bands from 1456 irreducible k-points. The sums over the Fermi surface are at 300 K, without spin–orbit coupling. The plasma frequency is Drude's, unscreened. All electrons are taken to have one mean free path λ, which isn't calculated. Correlations that make electrons heavier are left out.", "These are the figures of the magnetic order that is given, and can change much with that order."], "caution": "The crystal's structure or ground state is in some doubt; see the notes after the results.", "structure": {"cell": {"a": 4.894, "c": 24.122}, "sites": [["Ca", "3a", 0, 0, 0], ["Ni", "3a", 0, 0, 0.1872], ["Ni", "3a", 0, 0, 0.6877], ["Ni", "9b", 0.1645, 0.8355, 0.7724], ["Ni", "9b", 0.1677, 0.8323, 0.2685], ["In", "3a", 0, 0, 0.3756], ["In", "3a", 0, 0, 0.4995], ["In", "3a", 0, 0, 0.8751]], "relaxed_in": "r²SCAN", "starting_structure": "a calculated one from the Alexandria database"}, "values": {"plasma_frequency_eV": 2.63, "rms_fermi_velocity_1e5_m_per_s": 2.11, "resistivity_times_mean_free_path_1e-16_ohm_m2": 16.0, "lowest_plasma_frequency_eV": 1.34, "highest_plasma_frequency_eV": 3.08, "resistivity_times_mean_free_path_along_best_axis_1e-16_ohm_m2": 11.9, "resistivity_times_mean_free_path_along_worst_axis_1e-16_ohm_m2": 51.5}, "ground_state": {"method": "r²SCAN", "program": "dft", "energy_above_hull_meV_per_atom": 97, "magnetic_order": "antiferromagnetic", "kind_of_order_is_decided_in_this_method": false}, "notes_on_the_results": {"notes": ["The plasma frequency is 3.08 eV in the ab plane and 1.34 along c, with a root mean square of 2.63. On their own k-mesh, these sums have 0.83 states per eV and atom at the Fermi level.", "The resistivity times λ is 11.9 × 10⁻¹⁶ Ω m² in the ab plane and 51.5 along c, with a harmonic mean of 16.0.", "The remaining notes are on the crystal's structure and ground state.", "The magnetic order is undecided, since the lowest states are too close to rank with confidence. DFT often gives a metal weak moments that the real one lacks, so this one's may not be real."]}, "run_times": {"this_property": ["r²SCAN single point with band energies, 19 runs (24 atoms, 289 k-points, spin-polarised): from 52 s (bands at 30 k-points) to 3.6 min (bands at 243 k-points) on 16 vCPUs, summing to 42 min.", "BoltzTraP2, band interpolation and Boltzmann transport, 5 runs (24 atoms, 38 bands): from 9 s (72 irreducible k-points) to 43 s (1,456 irreducible k-points) on 4 vCPUs (AMD EPYC), summing to 93 s.", "Together these used 11 vCPU-hours."]}}